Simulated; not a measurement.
{"formula": "Pt", "space_group": "Fm-3m", "property": "dilute substitutional solute", "of": {"solute": "Co"}, "method": {"name": "r²SCAN supercell, relaxed in a fixed cell and corrected for its strain", "program": "dft", "known_error": "In pure non-magnetic metals, plain r²SCAN missed 22 measured heats of solution by 0.13 eV on average and up to 0.5, 32 changes of volume by 0.6 Å³ and up to 3.8, with transition metals' the worst, and 18 bindings with a vacancy by 0.07 eV and up to 0.2, and all three heats at saturation were 0.3 to 0.7 eV too high."}, "notes": ["One atom of Co took the place of one of Pt in a supercell of 48 atoms that repeats every 9.7 Å, and the atoms were relaxed in the fixed cell.", "No site between the atoms was calculated. Each relaxation kept its starting symmetry, so a lower form with less would have been missed. Zero-point motion and the entropy of vibrations are left out.", "The values leave out spin–orbit coupling."], "caution": "The crystal's structure or ground state is in some doubt; see the notes after the results.", "values": {"replaces": "Pt", "heat_of_solution_from_its_element_eV": -0.64, "heat_of_solution_at_saturation_eV": 0.06, "change_of_volume_Å3_per_solute_atom": -2.6, "solute_moment_μB": 2.4}, "structure": {"cell": {"a": 3.94}, "sites": [["Pt", "4a", 0, 0, 0]], "relaxed_in": "r²SCAN", "starting_structure": "a measured one from the Crystallography Open Database"}, "ground_state": {"method": "r²SCAN", "program": "dft", "energy_above_hull_meV_per_atom": 0, "magnetic_order": "none"}, "notes_on_the_results": {"notes": ["Its heat of solution is −0.64 eV, counted from ferromagnetic fcc Co (space group Fm-3m, lower in r²SCAN than its usual form), so dissolving it gives off heat. At saturation the heat is 0.06 eV, with a chemical potential, counted from the element at 0 K, of −0.70 eV for Co, in equilibrium with solid CoPt₈ from OQMD. That heat depends on how stable solid CoPt₈ really is, for which only a predicted structure was used. The higher that is, the less dissolves. r²SCAN puts the magnetic metal Co too low in energy beside many of its compounds, so a heat that is counted from it may be some tenths of an eV too high, above all where the solute loses its moment.", "Relaxing moves the nearest atoms: 12 Pt by 0.05 Å inwards on average. By the cell's stress and the host's bulk modulus, each atom of Co would shrink the crystal by 2.6 Å³, or 17% of a mean atom's volume. The Co has a moment of 2.36 μB. A real solute's may fluctuate or be screened, which this calculation can't show, and its size and heat depend on it. The cell has a net moment of 10.34 μB, along the solute's. The host's largest moments, up to 0.22 μB, are on 12 Pt at 2.8 Å from the solute's site.", "The remaining notes are on the crystal's structure and ground state.", "Learned potentials relaxed some other structures of this formula and put them higher, and DFT didn't calculate them, so one may still be lower."]}, "run_times": {"this_property": ["Choice of a supercell: 4 s on 16 vCPUs (AMD EPYC).", "r²SCAN single point, 3 runs (1 atom, 10,080 k-points): 39 to 46 s each on 4 vCPUs (AMD EPYC), summing to 2.1 min.", "r²SCAN single point, 2 runs (48 atoms, spin-polarised): 1.7 min (3×3×3 k-mesh) and 6.8 min (210 k-points) on 16 vCPUs (AMD EPYC).", "r²SCAN relaxation in a fixed cell, 3 runs (48 atoms, 3×3×3 k-mesh): from 38 s (4 steps) to 1.9 min (spin-polarised, 3 steps) on 16 vCPUs (AMD EPYC), summing to 3.5 min.", "Together these used 3.4 vCPU-hours.", "Its runs, timed or not, include those on the perfect crystal, but not any shared ones behind its elements' energies and its competing phases."]}}